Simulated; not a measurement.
{"formula": "Na2UO4", "space_group": "Pbam", "property": "Raman spectrum", "method": {"name": "harmonic modes at Γ, from force constants, Born charges and Raman tensors by perturbation theory in r²SCAN, with Placzek's formula for a powder's areas at 532 nm and 300 K, off resonance", "program": "The DFT code, with our own scripts for the modes, their symmetries and their areas", "known_error": "In our tests on 40 insulators, half of 110 measured Raman lines were met within 1.4%, and nine in ten within 7%; the line of largest area was the one that is measured strongest in 8 of 10 crystals (whose spectra we took from memory), and no efficiency was set against a measured one."}, "notes": ["Strongest means of largest area. Widths aren't calculated, and a narrow line may stand taller.", "Only a few kinds of bond are examined in naming a mode's motion, so it may also stretch others.", "The vibrations are calculated without spin–orbit coupling, which can shift them with such heavy atoms.", "The remaining notes are on the crystal's structure and ground state.", "Where empty 5f levels set the gap, that in r²SCAN can be far narrower than a hybrid functional's, and we haven't tested it against measurement.", "With spin–orbit coupling a gap in r²SCAN is usually too narrow, so it needn't be nearer the real one than the gap without."], "caution": "Some of these results are doubtful; see the notes after them.", "structure": {"cell": {"a": 5.686, "b": 9.694, "c": 3.51}, "sites": [["Na", "4g", 0.0582, 0.3158, 0], ["U", "2b", 0, 0, 0.5], ["O", "4g", 0.211, 0.0543, 0], ["O", "4h", 0.1459, 0.8216, 0.5]], "relaxed_in": "r²SCAN", "starting_structure": "a calculated one from the Materials Project"}, "values": {"lines_allowed_by_symmetry": 18, "strongest_line_cm-1": 703, "strongest_line_percent_of_area": 36, "strongest_line_efficiency_1e-9_per_cm_per_sr": 420, "total_efficiency_1e-9_per_cm_per_sr": 1200, "lines": [{"frequency_cm-1": 86, "symmetry": "Ag", "area_percent_of_strongest": 1, "kinetic_energy_and_motion": "O 77%, Na 23%"}, {"frequency_cm-1": 145, "symmetry": "B3g", "area_percent_of_strongest": 2, "kinetic_energy_and_motion": "Na 97%"}, {"frequency_cm-1": 145, "symmetry": "B2g", "area_percent_of_strongest": 2, "kinetic_energy_and_motion": "Na 93%"}, {"frequency_cm-1": 168, "symmetry": "B1g", "area_percent_of_strongest": "<1", "kinetic_energy_and_motion": "O 96%"}, {"frequency_cm-1": 175, "symmetry": "Ag", "area_percent_of_strongest": 1, "kinetic_energy_and_motion": "Na 94%"}, {"frequency_cm-1": 195, "symmetry": "Ag", "area_percent_of_strongest": 2, "kinetic_energy_and_motion": "Na 77%, O 23%"}, {"frequency_cm-1": 201, "symmetry": "B1g", "area_percent_of_strongest": 3, "kinetic_energy_and_motion": "Na 94%"}, {"frequency_cm-1": 233, "symmetry": "B3g", "area_percent_of_strongest": 32, "kinetic_energy_and_motion": "O 97%; stretches U–O"}, {"frequency_cm-1": 239, "symmetry": "B2g", "area_percent_of_strongest": 86, "kinetic_energy_and_motion": "O 100%; stretches U–O"}, {"frequency_cm-1": 246, "symmetry": "B1g", "area_percent_of_strongest": "<1", "kinetic_energy_and_motion": "Na 96%"}, {"frequency_cm-1": 276, "symmetry": "B3g", "area_percent_of_strongest": "<1", "kinetic_energy_and_motion": "O 100%"}, {"frequency_cm-1": 283, "symmetry": "B2g", "area_percent_of_strongest": "<1", "kinetic_energy_and_motion": "O 93%"}, {"frequency_cm-1": 320, "symmetry": "Ag", "area_percent_of_strongest": 5, "kinetic_energy_and_motion": "O 95%"}, {"frequency_cm-1": 358, "symmetry": "B1g", "area_percent_of_strongest": 5, "kinetic_energy_and_motion": "O 95%"}, {"frequency_cm-1": 511, "symmetry": "Ag", "area_percent_of_strongest": 27, "kinetic_energy_and_motion": "O 100%; stretches U–O"}, {"frequency_cm-1": 552, "symmetry": "B1g", "area_percent_of_strongest": 7, "kinetic_energy_and_motion": "O 100%; stretches U–O"}, {"frequency_cm-1": 703, "symmetry": "Ag", "area_percent_of_strongest": 100, "kinetic_energy_and_motion": "O 100%; stretches U–O"}, {"frequency_cm-1": 730, "symmetry": "B1g", "area_percent_of_strongest": "<1", "kinetic_energy_and_motion": "O 99%; stretches U–O"}], "optical_modes_by_where_symmetry_allows_them": {"Raman": "6Ag + 6B1g + 3B2g + 3B3g", "infrared": "3B1u + 7B2u + 7B3u", "neither Raman nor infrared": "4Au"}, "mean_electronic_permittivity": 3.58}, "ground_state": {"method": "r²SCAN", "program": "dft", "energy_above_hull_meV_per_atom": 0, "magnetic_order": "none"}, "notes_on_the_results": {"notes": ["The line at 239 cm⁻¹ is 86% as strong as the strongest, so a small error could make them change places.", "In the vibration at 703 cm⁻¹, with the largest move of an atom taken as 0.1 Å, the first-order changes of length include +0.03 to +0.10 Å for U–O (1.92 to 2.19 Å long, and changing most at 1.92) and −0.05 to 0.00 Å for Na–O (2.34 to 2.68 Å long, and changing most at 2.34).", "For the three strongest lines, the sites with at least 15% of the kinetic energy are: O2 (79%) and O1 (21%) in the Ag line at 703 cm⁻¹; O1 (100%) in the B2g line at 239 cm⁻¹; O1 (84%) in the B3g line at 233 cm⁻¹. An element's sites are numbered in the structure's order.", "With a least direct gap of only 2.15 eV in r²SCAN, the Raman strengths are rough, and in our test a gap of 1.2 eV gave ZnO the wrong strongest line. They grow fast as a gap narrows, so any error in the gap shows in them, and a laser of 2.33 eV that is near the real gap, or above it, gives other strengths, by resonance.", "A compound of uranium(VI) may be coloured, and near resonance with the laser, even where its calculated gap is wide. In our own test HSE06 gave Cs₂UO₂Cl₄, in space group C2/m, a gap of 4.2 eV, whereas that crystal starts to absorb at 2.5 eV (as quoted by Oher et al., arXiv:1912.05408).", "A separate calculation of its harmonic spectrum, by frozen waves, found no imaginary mode at its own wavevectors."]}, "run_times": {"this_property": ["r²SCAN DFPT Γ-point phonons, permittivity and Born charges with their ground state (14 atoms, 80 k-points, 320-point k-mesh for the field's response in a reduced basis, 840-point k-mesh for the sum of the electric susceptibility): 3.7 min on 16 vCPUs (AMD EPYC).", "r²SCAN DFPT Raman tensors and χ⁽²⁾ with their ground state (14 atoms, 84 k-points, 128-point k-mesh for the field's response in a reduced basis): 6.3 min on 16 vCPUs (Intel Xeon).", "Together these used 2.7 vCPU-hours."]}}